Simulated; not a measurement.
{"formula": "GdAgS2", "space_group": "P4_12_12", "property": "altermagnetism and spin splitting", "method": {"name": "r²SCAN", "program": "dft", "known_error": "Its classing of a given order agreed with a second analysis for all 137 antiferromagnets in our tests, and r²SCAN overstated the largest splitting by 40% in the one metal that we set against photoemission (Yang et al., arXiv:2405.12575)."}, "notes": ["These values belong to the calculated collinear order, which may well not be the real one, and another order would have others.", "The remaining notes are on the crystal's structure and ground state.", "The gap in r²SCAN is typically 20 to 30% too narrow, by our tests.", "r²SCAN can choose the wrong magnetic order, or give one to a crystal that really has none."], "caution": "The crystal's structure or ground state is in some doubt; see the notes after the results.", "values": {"is_altermagnet": true, "largest_spin_moment_within_a_sphere_μB": 6.96, "wave_type": "d", "mean_splitting_in_the_top_1_eV_of_filled_states_eV": 0.008, "mean_splitting_in_the_bottom_1_eV_of_empty_states_eV": 0.005, "largest_splitting_in_those_filled_states_eV": 0.057, "is_clearly_below_other_sorts_of_order": false, "best_other_order_less_best_altermagnet_meV_per_magnetic_atom": 0.0}, "structure": {"cell": {"a": 7.705, "c": 12.563}, "sites": [["Ag", "8b", 0.0188, 0.2615, 0.1891], ["Gd", "8b", 0.0012, 0.2502, 0.6275], ["S", "8b", 0.0227, 0.2275, 0.8489], ["S", "8b", 0.0287, 0.2782, 0.4065]], "relaxed_in": "r²SCAN", "starting_structure": "a measured one from the Crystallography Open Database"}, "ground_state": {"method": "r²SCAN", "program": "dft", "energy_above_hull_meV_per_atom": 0, "magnetic_order": "antiferromagnetic"}, "notes_on_the_results": {"notes": ["In the calculated order, spins are parallel out to 4.12 Å, and opposed in all of the Gd–Gd pairs at 4.16 Å and in none at 4.20 Å. The real crystal's pattern can be another.", "It is an altermagnet, of d-wave type. No translation or inversion takes one spin's atoms to the other's, but a fourfold screw rotation does. So the two spins' bands are split, with a sign that changes across two surfaces through Γ. Of the orders that were searched, the best that isn't an altermagnet lies 0.7 meV per Gd higher. That compares the best order of each sort on the structure and k-points of the search's rougher runs, and so leaves out what each gains by relaxing. An order that alternates from cell to cell is no altermagnet. For each of the 5 distinct ways to double the cell, the one that is most like this order was also run, with no atom moved from this order's own relaxed structure. The lowest of those, which alternates across the (001) planes, lies within 0.5 meV per Gd of it, which is too close to rank. The energy that is given for the best other order counts the lowest of the doubled cells too.", "The splittings leave out spin–orbit coupling, and are between each band and the same band of the other spin at its k-point. A mean splitting is over a mesh of 251 k-points that is skewed to keep off the planes where symmetry allows no splitting. The largest splitting found in the top 1 eV of the filled states is 0.057 eV, between −1.04 and −0.98 eV from the valence top, at a point near k = (0.31, 0.23, 0.02). Bands are paired in order of energy, which understates a splitting where they cross. Here k is in the reciprocal axes of the conventional cell.", "The remaining notes are on the crystal's structure and ground state.", "The crystal's relaxation began in space group P2_1 with 32 atoms in the primitive cell, and ended within 0.03 Å of the higher symmetry of space group P4_12_12.", "Only estimates put some other structures of this formula higher, so one may still be lower. They rest on stored DFT results in the DFT code's r²SCAN+rVV10, shifted by a fit to the scale of the DFT code's r²SCAN. Only the shift depends on structures that a learned potential relaxed."]}, "run_times": {"this_property": ["r²SCAN single point with band energies (32 atoms, 60 k-points, bands at 125 k-points, spin-polarised): 3.5 min on 16 vCPUs (Intel Xeon).", "r²SCAN single point, 6 runs (spin-polarised): from 60 s to 3.2 min (both of those: 64 atoms, 16 k-points) on 16 vCPUs, summing to 12 min.", "Together these used 4.1 vCPU-hours."]}}